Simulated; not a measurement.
{"formula": "CrAs", "space_group": "P6_3/mmc", "property": "the thermal expansion, the Grüneisen parameter, and the volume and bulk modulus when warm", "method": {"name": "quasi-harmonic phonons, starting from the crystal as relaxed in r²SCAN", "program": "The DFT code; the learned potential PET-OMat; the learned potential PET-MAD", "settings": {"functional": "PBEsol", "axes": false}, "run_in": "PBEsol", "by_quantity": ["bulk modulus: PBEsol, Reuss's bound at 300 K, on the crystal relaxed again in that", "Grüneisen parameter: PBEsol, quasi-harmonic to first order, at 300 K, on the crystal relaxed again in that", "heat capacity: PBEsol, quasi-harmonic to first order, at constant pressure, with the electrons' part, if any, at 300 K, on the crystal relaxed again in that", "linear thermal expansion: PBEsol, quasi-harmonic to first order, at 300 K, on the crystal relaxed again in that; a mean over directions", "mean linear thermal expansion: PBEsol, quasi-harmonic to first order, on the crystal relaxed again in that; a mean over directions"], "in_general": "Phonons at a few wavevectors are calculated with the crystal pulled and pushed, after relaxing it in the chosen functional. Grüneisen's relation gives the expansion, at the volume of 0 K. Further anharmonicity and magnetic disorder are left out. For 50 simple crystals at 300 K, PBEsol and r²SCAN were typically 5–10% off measurement, and one time in ten a quarter off (Adachi, 2009; Corruccini and Gniewek, 1961; others). The DFT code gives the forces and stresses. Our own scripts take the compliance and the phonons by finite differences, and sum over the modes. Learned potentials, on structures that they relaxed, usually guide the choice of wavevectors and swelling.", "caveats": ["This first-order formula was chosen here over the full quasi-harmonic one because it matched measured expansions better, and this crystal may have been among those compared."]}, "caution": "Some of these results are doubtful; see the notes after them.", "values": {"mean_linear_thermal_expansion_at_300_K_by_PBEsol_in_10⁻⁶/K": 8.8, "mean_linear_thermal_expansion_from_300_to_1000_K_by_PBEsol_in_10⁻⁶/K": 9.4, "mean_Grüneisen_parameter_at_300_K_by_PBEsol": 1.22, "thermal_pressure_coefficient_at_300_K_by_PBEsol_in_MPa/K": 3.05, "Reuss_bulk_modulus_at_300_K_by_PBEsol_in_GPa": "113.3 (and 117.9 at 0 K without vibrations)", "heat_capacity_at_constant_pressure_at_300_K_by_PBEsol_in_J/(K·mol_of_atoms)": 23.5, "volume_at_300_K_with_vibrations_by_PBEsol_in_Å³_per_atom": "15.56 (and 15.41 without them)", "mean_linear_thermal_expansion_at_300_K_in_the_full_quasi-harmonic_approximation_by_PBEsol_in_10⁻⁶/K": 9.2, "share_of_the_positive_part_of_the_expansion_at_300_K_that_modes_with_a_negative_Grüneisen_parameter_cancel_by_PBEsol_in_%": 3}, "structure": {"cell": {"a": 3.759, "c": 5.46}, "sites": [["Cr", "2a", 0, 0, 0], ["As", "2c", "1/3", "2/3", 0.25]], "relaxed_in": "r²SCAN", "starting_structure": "a measured one from the Crystallography Open Database"}, "notes_on_the_results": {"notes": ["Thermal expansion, quasi-harmonic to first order, in the DFT code with PBEsol, after relaxing the crystal again in that method, to 15.41 Å³ per atom. Its largest moment there is 2.16 μB, where r²SCAN gave 2.83. The phonons are frozen waves at 4 special wavevectors, in supercells of up to 16 atoms, with the crystal pulled and pushed by up to 0.8%. As a check, a set that samples the zone more coarsely (2 special wavevectors, in supercells of up to 16 atoms) gives a mean coefficient of 8.8 × 10⁻⁶/K and a mean Grüneisen parameter of 1.22. Both sets were chosen from the lattice alone, since none of the learned potentials could guide the choice.", "At 300 K the mean linear coefficient is 8.8 × 10⁻⁶/K. The mean coefficient is 4.3 at 100 K, 7.8 at 200 K, 9.2 at 400 K, 9.4 at 500 K, 9.6 at 700 K, 9.6 at 1000 K and 9.7 at 1300 K, and averages 9.4 from 300 to 1000 K. The modes and the stiffness are kept as at 0 K, so a real crystal's coefficient usually rises further when hot.", "At 300 K the coefficient is the mean Grüneisen parameter, 1.22, times the heat capacity, 2.50 J/(K cm³), over three times the bulk modulus, 115.6 GPa by Reuss's bound, all at the volume that zero-point motion gives at 0 K. The first two multiply to the thermal pressure coefficient, by which the pressure rises at fixed volume: 3.05 MPa/K. The full quasi-harmonic approximation, which lets the crystal soften as it swells and here, as a simplification, takes each frequency as a straight line in the strain, gives 9.2 × 10⁻⁶/K, which is no surer.", "The lowest third of the modes, at 120 cm⁻¹ on average and with 67% of their kinetic energy on As, have a Grüneisen parameter of 0.46, and add 1.1 × 10⁻⁶/K to the mean coefficient. For the middle third (205 cm⁻¹, 51% on As) those are 1.56 and 3.7, and for the highest (273 cm⁻¹, 69% on Cr) 1.77 and 3.9. In the coarser set of wavevectors the parameters differ from these by up to 0.01, and the frequencies by up to 1%. Modes with a negative Grüneisen parameter cancel 3% of what the rest adds. In the coarser set that share is 3%.", "Zero-point motion changes the static crystal's volume by +0.48%, and warming to 300 K by a further +0.48%, which makes 15.56 Å³ per atom. That takes the bulk modulus from the static crystal's 117.9 GPa to 113.3. The heat capacity at 300 K is 23.3 J/(K·mol of atoms) at constant volume, and 23.5 at constant pressure. Of each, 0.3 is the electrons'.", "The calculated modes' frequencies follow, in cm⁻¹ at the volume of 0 K, with each one's Grüneisen parameter under an even pressure in brackets. At q = (1/4, 0, 1/4), which stands for 25.0% of the zone: 78 (0.18), 88 (0.48), 121 (0.70), 160 (1.56), 175 (1.61), 190 (1.40), 211 (1.62), 247 (1.83), 251 (1.98), 271 (1.59), 278 (1.69), 285 (1.63). At q = (1/4, 1/4, 1/4), which stands for 25.0% of the zone: 100 (−0.97), 118 (0.28), 134 (0.42), 164 (1.03), 177 (1.37), 184 (1.22), 222 (1.72), 236 (1.75), 250 (1.83), 277 (1.80), 280 (1.77), 288 (1.84). At q = (1/4, 1/4, 1/4), which stands for 25.0% of the zone: 100 (−0.96), 118 (0.28), 134 (0.43), 164 (1.04), 177 (1.37), 184 (1.22), 222 (1.72), 236 (1.75), 251 (1.82), 277 (1.80), 280 (1.78), 288 (1.84). At q = (1/4, 0, 1/4), which stands for 25.0% of the zone: 78 (0.19), 88 (0.49), 121 (0.70), 160 (1.56), 175 (1.61), 190 (1.40), 211 (1.63), 247 (1.83), 251 (1.98), 271 (1.59), 278 (1.70), 285 (1.63). Here q is in the reciprocal axes of the conventional cell.", "In DFT the crystal is stable at the wavevectors that were calculated, at the volume that it has at rest. The electrons are smeared by 0.25 eV, which can hide an instability that comes from states near the Fermi level. But in the learned potential PET-OMat, which relaxes the structure in place of DFT, the crystal has an imaginary mode of 81i cm⁻¹ at rest or under a slight strain. None of the distortions that DFT tried, frozen in with nothing relaxed, lowers its energy noticeably. If it has a very soft mode after all, DFT's wavevectors miss what that adds. Left out are defects, melting and other changes of phase, and any anharmonicity beyond the modes' shift with strain. The spins keep their order at 0 K, so what its loss does to the volume, which makes Invar and other magnets shrink, is left out too."], "on_the_method": {"caveats": ["In DFT the crystal is stable at the wavevectors that were calculated, at the volume that it has at rest. The electrons are smeared by 0.25 eV, which can hide an instability that comes from states near the Fermi level. But in the learned potential PET-OMat, which relaxes the structure in place of DFT, the crystal has an imaginary mode of 81i cm⁻¹ at rest or under a slight strain."]}}, "run_times": {"this_calculation": ["PBEsol single point (8 atoms, 72 k-points, spin-polarised): 6 s on 4 vCPUs (AMD EPYC).", "PBEsol single point, 58 runs (spin-polarised): from 10 s (8 atoms, 700 k-points) to 1.8 min (16 atoms, 128 k-points) on 16 vCPUs, summing to 34 min.", "PBEsol relaxation (8 atoms, 280 k-points, spin-polarised, 6 steps): 16 s on 16 vCPUs (Intel Xeon).", "The learned potential PET-OMat, relaxation, and quasi-harmonic phonons in supercells (4-atom unit cell): 24 s on 4 vCPUs (AMD EPYC).", "The learned potential PET-OMat, search for soft phonons and shears in small supercells, with nothing relaxed (8-atom unit cell, 28 irreducible q-points): 29 s on 4 vCPUs (AMD EPYC).", "The learned potential PET-MAD, search for soft phonons and shears in small supercells, with nothing relaxed (8-atom unit cell, 28 irreducible q-points): 42 s on 4 vCPUs (AMD EPYC).", "Together these used 9.2 vCPU-hours."]}}